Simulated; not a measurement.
{"formula": "K3GaH6", "space_group": "Cmc2_1", "property": "spin–orbit splittings at the band edges", "method": {"name": "r²SCAN with spin–orbit coupling", "program": "dft", "known_error": "In our tests on 11 semiconductors with no atom heavier than tellurium, r²SCAN's split-off energies were typically 5% under the measured ones (in Carrier and Wei, arXiv:cond-mat/0403409), while its gaps are usually too narrow, and its spin splittings have had only one test against measurement (Sakano et al., arXiv:1205.3005)."}, "notes": ["The bands, and so the gap, were made self-consistent with spin–orbit coupling, with no atom moved.", "Coordinates of k are in the reciprocal axes of the conventional cell.", "The remaining notes are on the crystal's structure and ground state.", "The gap in r²SCAN is typically 20 to 30% too narrow, by our tests."], "caution": "The crystal's structure or ground state is in some doubt; see the notes after the results.", "structure": {"cell": {"a": 12.593, "b": 7.497, "c": 7.393}, "sites": [["K", "4a", 0, 0.0592, 0], ["K", "8b", 0.208, 0.2954, 0.479], ["Ga", "4a", 0, 0.4422, 0.7864], ["H", "4a", 0, 0.3258, 0.6063], ["H", "4a", 0, 0.3503, 0.2522], ["H", "8b", 0.1025, 0.3856, 0.8981], ["H", "8b", 0.1692, 0.0072, 0.2324]], "relaxed_in": "r²SCAN", "starting_structure": "a calculated one from the Alexandria database"}, "values": {"r²SCAN_gap_without_the_coupling_eV": 3.84, "r²SCAN_gap_with_the_coupling_eV": 3.84, "valence_top_at": "near k = (0.29, 0.37, 0)", "conduction_bottom_at": "near k = (0, 0, 0.25)", "valence_spin_splitting_meV": 0, "valence_spin_splitting_coefficient_α_eV_Å": "under 0.05", "conduction_spin_splitting_meV": 0}, "ground_state": {"method": "r²SCAN", "program": "dft", "energy_above_hull_meV_per_atom": 27, "magnetic_order": "none"}, "notes_on_the_results": {"notes": ["Without the coupling, neither edge is a threefold level that lies clear of the other bands, so no split-off energy is given.", "Spins at the valence edge: the band's two branches lie within 1 meV of each other. Near the zone-boundary point k = (0.5, 0.5, 0) they have no splitting that is linear in k, or one with a coefficient under 0.05 eV Å.", "Spins at the conduction edge: the band's two branches lie within 1 meV of each other. The edge is a valley away from the k-points at which time reversal makes them meet, so it has no linear coefficient.", "The remaining notes are on the crystal's structure and ground state.", "The crystal's relaxation moved far from the starting structure."]}, "run_times": {"this_property": ["r²SCAN+SOC single point with band energies (20 atoms, 36 k-points, with a search for the band edges over many further k-points): 55 s on 16 vCPUs (Intel Xeon)."]}}